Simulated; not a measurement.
{"property": "adsorption energy", "adsorbate": "O3", "adsorbate_name": "ozone", "adsorbate_formula": "O3", "surface": "bare Nb(110)", "series": ["Adsorption of oxidants on bare Nb(110), changing the oxidant", "Adsorption of O3 on the close-packed faces of bare metals, changing the metal"], "definition": "The energy of the slab with one adsorbate, less those of the relaxed clean slab and the free adsorbate, so that a negative one means binding. It has no zero-point, thermal or spin–orbit term.", "method": "Plane-wave PAW DFT, with a dipole correction and Gaussian smearing of 0.2 eV, extrapolated to none. r²SCAN+rVV10 relaxed the slabs at a cutoff of 570 eV with a Γ-centred 3×3 mesh. rev-vdW-DF2 and vdW-DF2 each relaxed the lowest structure and its references again, with no search of its own (so a looser form may be lower in it) and with the slab scaled to its own lattice, at 510 eV (570 for vdW-DF2). The free adsorbate is in a box, at Γ with 0.01 eV of smearing. The DFT code's cutoffs are the middle of a smooth edge, and its single points have its search for lower electronic states. The slab's runs have no spin.", "slab": "The slab was cut from the bulk crystal, with 4 atomic layers. The lowest 2 are held at the bulk's places. Its cell has 64 Nb, and one adsorbate on one side, which is 0.81 per nm².", "search": "The learned potential PET-MAD with D3 and another learned potential proposed poses from 208 starts and 24 further moves. DFT took a few steps in 5 trials, and went on to relax 2. The search was for the whole molecule, and didn't look for its reactions, whose products may lie much lower. Starts were put in contact, so a barrier may lie between the gas and a structure here.", "known_errors": "Against 21 measured energies of atoms, CH₃, CO and NO on late transition metals, most at a higher coverage than ours, r²SCAN+rVV10 failed our check. It missed them by 0.55 eV on average (23% of their mean), always binding too strongly, and changes between like cases by 0.14 eV (38%). The other methods' errors in the energies were 20% in rev-vdW-DF2, 8% in vdW-DF2 and 8% in RPBE. For CO and NO alone r²SCAN+rVV10's error was 51%, and it put CO on another site on 4 of 5 metals where it is measured on top. Against the RPA on its own structures, on Cu, Ru, Mo and TiN, r²SCAN+rVV10 bound molecules more strongly by 0.42 eV on average (44%, in 38 cases), and atoms and radicals by 0.45 eV (12%, in 17). rev-vdW-DF2 did so by 21% and 13%. In 70 random cases, two searches that were at least as thorough as this one differed by over 0.05 eV in five (by up to 1.2 eV, or about 50%), and in a sixth only one of them found a minimum with the molecule whole. So a lower structure is missed in a few per cent or more. In 25 cases, 1.3 to 2 times the area moved the energy by 0.02 eV on average (1%), and 0.19 at most. On ten metallic faces two more held layers moved CO's and O's energies by 0.06 eV on average (2%), and by 0.13 at most.", "outcome": "No start stayed whole when DFT relaxed it, even one that began with no bond to the surface, so there is no value for the whole adsorbate. The rest is for the lowest product of those starts or of the same at other sites, which needn't be the lowest that there is.", "energy_of_that_product_eV": {"r²SCAN+rVV10": -17.34, "rev-vdW-DF2": -16.02, "vdW-DF2": -16.3}, "agreement": "The 3 functionals agree on the sign. They span 1.32 eV, or 8% of r²SCAN+rVV10's value.", "in_r²SCAN+rVV10": {"geometry": {"about": "A bond here is a distance within 0.4 Å of the sum of two covalent radii, or 0.3 Å with H.", "binding": "It is split into 3 × O (bonded to the surface's Nb). Within the adsorbate 2 O–O bonds opened.", "bonds_to_the_surface": {"adsorbate O (which had bonds to 2 O) to surface Nb": {"ang": [2.0, 2.04, 2.1], "bond_index_ICOBI": [0.7, 0.6, 0.49]}, "adsorbate O (which had bonds to 1 O) to surface Nb": {"ang": [2.0, 2.02, 2.03, 2.05, 2.09, 2.1], "bond_index_ICOBI": [0.7, 0.65, 0.63, 0.58, 0.49, 0.48]}}, "height_of_its_lowest_O_over_the_outermost_Nb_ang": 1.1, "largest_move_in_the_slab_but_for_H_ang": {"Nb": 0.28}, "shortest_distance_to_its_periodic_images_ang": 7.27}, "rVV10's_term_within_the_whole_eV": -0.22, "bader_charges_e": {"net_on_the_adsorbate's_atoms": -3.73, "at_its_closest_bonds_before_and_after": {"adsorbate O (which had bonds to 2 O)": [0.23, -1.25], "adsorbate O (which had bonds to 1 O)": [-0.12, -1.25], "surface Nb": [-0.11, 0.84]}}, "dipole_of_the_free_adsorbate_debye": 0.65, "work_function_clean_and_covered_eV": [4.67, 4.5], "d_band_centre_of_the_clean_site_from_the_fermi_level_eV": {"Nb": 0.98}, "structure": {"about": "In Å, from the slab's nearest atom, with z along the outward normal.", "cell_ang": [[11.411, 0.0, 0.0], [-3.804, 10.758, 0.0], [0.0, 0.0, 24.0]], "adsorbate": ["O -4.35 -0.92 0.85", "O -0.29 -1.77 0.88", "O 0.30 1.76 0.90"], "nearest_atoms_of_the_slab": ["Nb 0.00 0.00 0.00", "Nb -2.95 0.04 -0.25", "Nb -4.70 -2.61 -0.21", "Nb -1.74 -2.69 -0.23", "Nb 1.79 2.66 -0.19", "Nb -1.14 2.80 -0.21", "Nb 1.18 -2.82 -0.19", "Nb -5.83 0.13 -0.19", "Nb 2.86 -0.04 -0.34", "Nb -3.77 -1.32 -2.50", "Nb -0.94 -1.34 -2.51", "Nb 0.94 1.36 -2.52", "Nb -7.46 -2.72 -0.30", "Nb -0.94 -5.34 -0.32", "Nb 1.02 5.35 -0.32", "Nb -3.94 2.76 -0.30"]}}, "as_the_other_functionals_relaxed_it": {"rev-vdW-DF2": {"lattice_longer_by_percent": 0.0, "bond_from_its_O_to_Nb_ang": 2.01}, "vdW-DF2": {"lattice_longer_by_percent": 2.6, "bond_from_its_O_to_Nb_ang": 2.04}}, "orbital_levels_from_the_vacuum_eV": {"about": "An empty level within 1.2 eV of the vacuum is left out.", "r²SCAN+rVV10": {"free_adsorbate": {"highest_filled": -8.2, "lowest_empty": -6.0}}}, "runs_below": "They are those on the slab with its adsorbate, and any that ran out of memory. The references' had like inputs, and are left out with their warnings. The first steps were stopped after six on purpose, which the DFT code can call a failure.", "run_times": ["relaxations with a learned potential, and not DFT (67 atoms): 27 s on one shared H100.", "search for poses with the learned potential PET-MAD-S 1.6.0 and D3 (67 atoms): 481 s on 16 vCPUs (AMD EPYC).", "r²SCAN+rVV10 first steps from several poses in the DFT code, 2 runs (67 atoms): 345 to 1,063 s each on 8 vCPUs (AMD EPYC).", "r²SCAN+rVV10 relaxation, 2 runs (67 atoms): 563 to 1,544 s each on 8 vCPUs (Intel Xeon).", "run in the DFT code that needed more memory: 843 s on 8 vCPUs (Intel Xeon).", "r²SCAN+rVV10 single point (67 atoms): 377 s on 16 vCPUs (AMD EPYC).", "rev-vdW-DF2 relaxation (67 atoms): 528 s on 8 vCPUs (Intel Xeon).", "rev-vdW-DF2 single point (67 atoms): 100 s on 8 vCPUs (Intel Xeon).", "vdW-DF2 relaxation (67 atoms): 395 s on 8 vCPUs (Intel Xeon).", "vdW-DF2 single point (67 atoms): 135 s on 8 vCPUs (Intel Xeon)."]}